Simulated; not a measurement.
{"formula": "SrFeAl4", "space_group": "Pmma", "property": "plasma frequency and Fermi velocity", "method": {"name": "r²SCAN", "program": "The DFT code and BoltzTraP2 26.3.1", "known_error": "In our tests on 28 metals, its plasma frequencies missed the measured ones by 13% in the median and were mostly too high, most of all in the magnets Fe and FeSn, at 1.7 and 2.6 times the measured."}, "notes": ["BoltzTraP2 interpolated the bands from 580 irreducible k-points. The sums over the Fermi surface are at 300 K, without spin–orbit coupling. The plasma frequency is Drude's, unscreened. All electrons are taken to have one mean free path λ, which isn't calculated. Correlations that make electrons heavier are left out.", "These are the figures of the magnetic order that is given, and can change much with that order.", "The remaining notes are on the crystal's structure and ground state.", "r²SCAN puts the magnetic metals Cr, Fe and Co too low in energy beside many of their compounds, so one that has been made can seem unstable, most of all where that element is among its competing phases.", "r²SCAN can give a metal moments that are too large, or that the real one lacks, and can choose the wrong order."], "structure": {"cell": {"a": 7.909, "b": 3.949, "c": 7.438}, "sites": [["Sr", "2e", 0.25, 0, 0.397], ["Fe", "2e", 0.25, 0, 0.8294], ["Al", "2a", 0, 0, 0], ["Al", "2f", 0.25, 0.5, 0.0513], ["Al", "4j", 0.0712, 0.5, 0.7312]], "relaxed_in": "r²SCAN", "starting_structure": "a calculated one from the Alexandria database"}, "values": {"plasma_frequency_eV": 2.62, "rms_fermi_velocity_1e5_m_per_s": 4.1, "resistivity_times_mean_free_path_1e-16_ohm_m2": 31.5, "lowest_plasma_frequency_eV": 1.53, "highest_plasma_frequency_eV": 3.54, "resistivity_times_mean_free_path_along_best_axis_1e-16_ohm_m2": 16.9, "resistivity_times_mean_free_path_along_worst_axis_1e-16_ohm_m2": 110}, "ground_state": {"method": "r²SCAN", "program": "dft", "energy_above_hull_meV_per_atom": 50, "magnetic_order": "antiferromagnetic"}, "notes_on_the_results": {"notes": ["The plasma frequency is 3.54 eV along b, 2.39 along a and 1.53 along c, with a root mean square of 2.62. On their own k-mesh, these sums have 0.30 states per eV and atom at the Fermi level.", "The resistivity times λ is 16.9 × 10⁻¹⁶ Ω m² along b, 37.3 along a and 110 along c, with a harmonic mean of 31.5."]}, "run_times": {"this_property": ["r²SCAN single point with band energies, 8 runs (24 atoms, 200 k-points, spin-polarised): from 33 s (bands at 42 k-points) to 2.1 min (bands at 320 k-points) on 16 vCPUs (AMD EPYC), summing to 11 min.", "BoltzTraP2, band interpolation and Boltzmann transport, 4 runs (24 atoms): from 3 s (20 bands, 42 irreducible k-points) to 6 s (22 bands, 580 irreducible k-points) on 4 vCPUs (AMD EPYC), summing to 16 s.", "Together these used 2.9 vCPU-hours."]}}